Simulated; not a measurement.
{"formula": "La2Ni5C3", "space_group": "P4/mbm", "property": "phonon-limited electrical resistivity", "method": {"name": "An attempt at harmonic phonons and their coupling to the electrons by linear response in r²SCAN, without spin–orbit coupling, and then at the Boltzmann equation, whose result our own script scales to the converged plasma energy", "program": "dft"}, "notes": ["The DFT code relaxed the crystal again in r²SCAN, where its volume is the same. Linear response gave its harmonic phonons and their coupling to the electrons, on a mesh that stands for a supercell 12 Å wide. The electrons' smearing of 0.4 eV, with which the phonons were calculated, can hide a weak charge-density wave. For the sums over the Fermi surface, the phonons and their coupling were interpolated onto a much denser mesh.", "By Drude's formula, the resistivity is scaled from the plasma energy on the Fermi surface's mesh to the converged one. The mean free path isn't scaled, and its change with the mesh isn't given. With an eighth of the points on the mesh for the Fermi surface, the resistivity comes out within 1%, and the wire's differs by under 1%. The full mesh's density of states is within 3% of the converged one. The phonons' own mesh wasn't refined. At q = (0.5, 0, 0), q = (0.5, 0, 0.5), q = (0.5, 0.5, 0) and q = (0.5, 0.5, 0.5) in the reciprocal axes of the cell that is given, where a distortion would double the primitive cell, the phonons are merely interpolated, so an instability there could be missed."], "caution": "Some of these results are doubtful; see the notes after them.", "values": {"resistivity_300K_microohm_cm": null}, "structure": {"cell": {"a": 8.266, "c": 4.032}, "sites": [["La", "4g", 0.1627, 0.6627, 0], ["Ni", "2a", 0, 0, 0], ["Ni", "8j", 0.0749, 0.2127, 0.5], ["C", "2b", 0, 0, 0.5], ["C", "4h", 0.4419, 0.9419, 0.5]], "relaxed_in": "r²SCAN", "starting_structure": "a measured one from the Crystallography Open Database"}, "ground_state": {"method": "r²SCAN", "program": "dft", "energy_above_hull_meV_per_atom": 0, "magnetic_order": "none"}, "notes_on_the_results": {"notes": ["No value is given. It is a semimetal or a poor metal, with a plasma energy of 1.1 eV in r²SCAN, whose few carriers depend too much on the functional and the mesh.", "The run's numbers follow all the same. They may be far off.", "By the Boltzmann equation, phonons give a perfect crystal 182 μΩ cm at 300 K, as the inverse of its mean conductivity. It is 175 in the plane of a and b, and 197 along c.", "Carriers, in r²SCAN: a plasma energy of 1.06 eV, 0.19 states per eV per atom at the Fermi level, and a root mean square speed of 0.18 × 10⁶ m/s. The plasma energy is a root mean square over directions. It is 1.09 in the plane of a and b, and 1.01 along c. The density of states is averaged over much less than 0.1 eV, and a mean over that range differs from it.", "Scattering: λ = 0.21, and λ_tr = 0.20 with each collision counted by how much it turns the current. Half of λ_tr comes from phonons under 14.0 meV. The lifetime, by Drude's formula, is 23.8 fs.", "In μΩ cm, the resistivity is 1207 λ_tr over the square of the plasma energy in eV, times 0.93 for how fully 300 K excites the phonons, and times 0.93 for the rest: the current favours the states that scatter least, and the bands change within kT of the Fermi level. With only the temperature and the phonons' excitation changed, as in Ziman's formula, it rises by 0.371% per K at 300 K, and falls to 31.7 μΩ cm at 77 K, where that formula errs high. Half of the resistivity at 77 K comes from phonons under 11.5 meV.", "The mean free path, weighted by the current, is 5.96 nm. A square wire 8 nm wide along a, the best of three directions at right angles, would have 295 μΩ cm, if its walls scatter every electron diffusely. Wires in other directions may differ: in our two tests on cubic metals, they gave up to 7% more in NiAl, and about twice as much in ReO₃."], "on_the_method": {"known_error": "In our tests it gave 0.35 to 1.6 times the measured resistivities of 37 compounds, and typically 0.85 times. Those runs had passed the checks that this one failed."}}, "run_times": {"this_property": ["r²SCAN single point (20 atoms, 32 k-points): 13 s on 4 vCPUs (AMD EPYC).", "r²SCAN single point (20 atoms, 350 k-points): 14 s on 16 vCPUs (AMD EPYC).", "r²SCAN relaxation (20 atoms, 160 k-points, 3 steps): 13 s on 16 vCPUs (AMD EPYC).", "r²SCAN DFPT electron–phonon coupling with its ground state, Boltzmann resistivity and Eliashberg equations (20 atoms, 108 k-points, 4-point q-mesh, 2,048-point fine k- and q-mesh): 1.7 h on 60 vCPUs (Intel Xeon).", "Together these used 104 vCPU-hours."]}}